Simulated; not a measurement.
{"formula": "LiCoRhF6", "space_group": "P4_2nm", "property": "band gap", "method": {"name": "HSE06, without phonons or spin–orbit coupling", "program": "dft", "known_error": "In our tests on 44 magnetic insulators of 3d metals, HSE06 missed the measured gap, mostly an edge of absorption, by 0.7 eV on average, and was usually too wide."}, "notes": ["Whether the gap is direct is judged in the zone of the magnetic cell, which is twice as large as the crystal's primitive cell and folds its bands.", "Excitations within a partly filled d shell can absorb light far below this gap.", "The remaining notes are on the crystal's structure and ground state.", "r²SCAN+U can choose the wrong magnetic order, or give one to a crystal that really has none."], "structure": {"cell": {"a": 4.652, "c": 9.307}, "sites": [["Li", "2a", 0, 0, 0], ["Co", "2a", 0, 0, 0.3297], ["Rh", "2a", 0, 0, 0.6655], ["F", "4c", 0.1946, 0.1946, 0.5025], ["F", "4c", 0.1941, 0.1941, 0.8299], ["F", "4c", 0.1986, 0.1986, 0.1625]], "relaxed_in": "r²SCAN+U (U = 2.3 eV on Co)", "starting_structure": "a calculated one from the Alexandria database"}, "values": {"band_gap_eV": 3.96, "gap_type": "indirect", "least_direct_gap_eV": 3.99, "sizes_of_the_largest_moments_within_atomic_spheres_μB": {"Co": 2.65}}, "ground_state": {"method": "r²SCAN+U", "program": "dft", "energy_above_hull_meV_per_atom": 0, "band_gap_eV": 2.48, "magnetic_order": "antiferromagnetic"}, "run_times": {"this_property": ["HSE06 single point with band energies (36 atoms, 45 k-points, bands at 7 k-points, spin-polarised): 2.8 min on 32 vCPUs (Intel Xeon)."]}}